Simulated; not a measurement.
{"formula": "CdZnS2", "space_group": "Pna2_1", "property": "point defect", "of": {"defect": "Zn vacancy"}, "method": {"name": "r²SCAN supercell at one k-point, searched from several starting structures in PBEsol, corrected for its size, and set against HSE06's band edges", "program": "VASP 6.6.1, with our DFT code for the band edges and the permittivity, and pydefect 0.10.1 for the correction", "known_error": "This sort of defect wasn't checked systematically, but donors' levels deeper than 0.1 eV were 0.4 eV from measured ones on average, and anion vacancies' 0.6 eV, and localised holes were up to 0.8 eV too deep; formation energies were 0.5 eV off for Schottky and Frenkel pairs, nearly all in halides, and a like calculation of neutral oxygen vacancies was 0.8 eV off."}, "notes": ["Charges from +4 to −2 were calculated, in a supercell of 48 atoms whose images lie 9.5 Å apart. There, at one mean-value k-point, away from Γ, VASP relaxed 47 defect structures with PBEsol, and then, with r²SCAN, the best at each charge that the defect held. A relaxation stops, often at its first step in the second functional, once it is predicted to gain under 4 meV more in the first or 8 meV in the second, and that gain is counted. One that runs out of steps may have up to 50 meV left. The size correction (after Kumagai and Oba) uses a static permittivity of 8.6 to 9.2 by axis.", "At a charge of 0 or above, the vacancy's holes can bond the anions around it in many ways. So further starting structures brought those anions together, or moved one towards the empty site. The most promising new structures, if any, were also relaxed in r²SCAN, and count where it finds them clearly lower. A still lower one isn't ruled out.", "The remaining notes are on the crystal's structure and ground state.", "The gap in r²SCAN is typically 20 to 30% too narrow, by our tests."], "caution": "Some of these results are doubtful; see the notes after them.", "values": {"host_band_gap_eV": 2.69, "stable_charges": [2, 0, -1, -2], "transition_levels": [{"charges": "+2/0", "above_valence_band_eV": 0.71, "below_conduction_band_eV": 1.97}, {"charges": "0/-1", "above_valence_band_eV": null, "below_conduction_band_eV": null}, {"charges": "-1/-2", "above_valence_band_eV": 1.26, "below_conduction_band_eV": 1.42, "kind": "hole localised at the defect"}], "formation_energy_with_fermi_level_at_valence_band_top_eV": {"+4": 1.46, "+2": 1.08, "+1": 2.01, "0": 2.5, "-1": 3.23, "-2": 4.5}, "formation_energy_with_fermi_level_in_mid_gap_eV": 1.81, "growth_for_these_energies": {"favours_the_defect": "most", "chemical_potentials_from_elements_at_0_K_eV": {"Zn": -1.96}, "in_equilibrium_with": ["the phases into which the crystal would decompose, in its place", "elemental S", "solid ZnS from the Materials Project"]}, "opposite_growth": {"chemical_potentials_from_elements_at_0_K_eV": {"Zn": -0.34}, "in_equilibrium_with": ["the phases into which the crystal would decompose, in its place", "elemental Cd", "solid CdS from the Materials Project", "solid ZnS from the Materials Project"], "adds_to_formation_energy_eV": 1.62}, "unpaired_electrons": {"+2": 0, "0": 0, "-1": 1, "-2": 0}, "capture_of_a_carrier": {"charge_before": -1, "captures": "electron", "zero_phonon_line_eV": 1.42, "relaxation_energy_eV": 0.44, "mean_phonon_energy_meV": 21, "huang_rhys_factor": 20.6, "classical_barrier_to_nonradiative_capture_eV": 0.55, "emission_peak_if_radiative_eV": 0.98, "emission_width_at_300_K_eV": 0.36}}, "structure": {"cell": {"a": 6.866, "b": 7.988, "c": 6.5}, "sites": [["Cd", "4a", 0.0876, 0.1235, 0], ["Zn", "4a", 0.0781, 0.6261, -0.0003], ["S", "4a", 0.0678, 0.6115, 0.6402], ["S", "4a", 0.097, 0.1386, 0.6083]], "relaxed_in": "r²SCAN", "starting_structure": "a calculated one from the Alexandria database"}, "ground_state": {"method": "r²SCAN", "program": "our DFT code", "energy_above_hull_meV_per_atom": 6, "magnetic_order": "none"}, "notes_on_the_results": {"notes": ["Aligned by the mean electrostatic potential, HSE06's valence-band top lies 0.42 eV below r²SCAN's, and its conduction-band bottom 0.19 eV above r²SCAN's, whose gap is 2.07 eV with the supercell's settings. Unless it is said below, a deep level stays put while those edges move, so its depth changes by that edge's shift.", "The level (+2/0) takes more than one electron at once (negative U), and there the charge +1 lies 0.22 eV higher. The level (0/−1) isn't settled, since if the localised hole comes out too deep, it comes out too near the valence band. The crossing (0/−2) doesn't depend on that, and lies 1.00 eV above the valence-band top. At the level (−1/−2) the hole is localised on a single S (one with 2 Cd and 1 Zn neighbours). Its energy is taken from the orbital that it empties, in the distorted cell with that orbital filled, since r²SCAN would spread it out, and moves with the valence-band top from r²SCAN to HSE06.", "At a charge of −2, its 4 nearest S (at first 2.34 Å away) move about 0.05 Å inwards. At a charge of 0, its 4 nearest S (at first 2.34 Å away) move by up to 0.5 Å inwards, and two S have formed a bond of 2.11 Å. At a charge of +2, one S atom nearby moves 2.0 Å, into the empty site, and then has 2 S at 2.09 Å. At a charge of −1 the defect has the localised hole. 59% of its orbital is on one S, with 10% on another S nearby. The first S's bond to Zn, of 2.27 Å, lengthens by 0.07 Å, and its 2 bonds to Cd, of 2.48 Å, lengthen by 0.08 Å. The S moves 0.31 Å relative to those neighbours.", "At a charge of +4 it or the atoms near it can rearrange, but the best such structure that was found misses being stable by 0.38 eV where it comes nearest: one S atom nearby moves 2.0 Å, into the empty site, and then has 2 S at 1.98 to 2.10 Å, while one other S atom moves 1.8 Å towards the site, and 4 atoms have between them formed 3 S–S bonds of 1.98 to 2.10 Å.", "These energies put the crystal 6 meV per atom above its competing phases of other formulas, which is within the functional's error, so it is taken as level with them, which narrows the chemical potentials' range or fixes them.", "At a charge of −1 the defect can capture an electron from the conduction-band bottom, which frees 1.42 eV. The atoms then move, by 4.1 amu^½ Å in mass-weighted distance, and give 0.44 eV to phonons, so the emission peaks at 0.98 eV. Of that relaxation, 0.12 eV is the correction for the cell's size, mostly for the ions' polarisation beyond it. The motion and its forces are only those within the cell. By the forces that set off that motion, the phonons' mean energy is 21 meV, and so the Huang–Rhys factor is 21. That makes the band 0.23 eV wide at half its height in the cold, and 0.36 eV at 300 K. The two states' parabolas cross 0.55 eV up, which is the classical barrier to capture without light. Any error in HSE06's gap passes into these energies. Stiff modes rule the phonons' mean energy, so the Huang–Rhys factor is a lower bound. In our tests in GaN, this method's emission peaks were 0.15 to 0.9 eV too low.", "These numbers aren't settled, and are only for information. Counted from the valence-band top, the runs put the level (0/−1) at 0.73 eV.", "With the Fermi level less than 0.44 eV below the conduction-band bottom its energy is below zero, so it would form until it had pushed the Fermi level back.", "The size correction reaches 2.2 eV, so the energy at a charge of +4 is less sure. The charge −1 is stable by only 0.27 eV, which is within this method's error, so it may not be stable at all. Only the nearest neighbours are listed, so longer bonds may be left out. HSE06 often makes so wide a gap too narrow, by a few tenths of an eV or, in the widest, by over 2 eV, so levels may lie further from one edge or both than is given, and one just inside the true gap may be missed. The edges' error also passes into the formation energies of charged states, and of those with a shallow or localised carrier."]}, "run_times": {"this_property": ["Our DFT code, r²SCAN single point (16 atoms, 36 k-points): 22 s on 4 vCPUs (AMD EPYC).", "Our DFT code, HSE06 single point (16 atoms, 36 k-points): 91 s on 16 vCPUs (AMD EPYC).", "Our DFT code, r²SCAN single point with band energies (16 atoms, 54 k-points, bands at 4 k-points): 28 s on 4 vCPUs (AMD EPYC).", "Our DFT code, r²SCAN DFPT Γ-point phonons, permittivity and Born charges with their ground state (16 atoms, 48 k-points, 150-point k-mesh for the density and further k-points of its own for the field's response): 2.8 min on 16 vCPUs (AMD EPYC).", "pydefect, finite-size charge corrections, 48 runs: 2 to 5 s each on 4 vCPUs (AMD EPYC), summing to 1.8 min.", "Its runs, timed or not, include those on the perfect crystal, and any on an element, but not those behind its hull of competing phases."]}}